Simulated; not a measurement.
{"material": "amorphous Ti₈₅Bi₈Si₇ oxide", "family": "optical oxide films and glasses", "design": {"base": "Ti", "second": "Bi", "second_percent": 8, "third": "Si", "third_percent": 7, "fourth": null, "fourth_percent": 0}, "nominal_atomic_percent": {"Bi": 2.7, "O": 66.22, "Si": 2.36, "Ti": 28.72}, "method": "One cell of this glass, which learned potentials quenched from the melt and DFT then relaxed. One cell's values scatter about the glass's. Springs kept the hot anions from pairing. So fast a quench leaves more disorder than a real glass has, and the composition may really crystallise or unmix. VASP then calculated the cells in r²SCAN+rVV10 at one k-point, without spin. A cell counts as relaxed if no force is over 0.15 eV/Å. A learned potential proposes how the ions follow a strain or a field, and directions in which it slides are pinned. That can leave one cell's modulus a fifth too high. The moduli are Voigt's averages, an upper bound. Neighbours are counted within 1.32 times the cation's usual distance to its three nearest anions, and their means are over the cations. The mean bond length averages each kind of bond's median. The formation energy is from the elements' crystals and molecules, whose runs had their own cutoff and k-meshes, with no correction. The electrons' responses are plain r²SCAN's. The spectrum is of independent electrons on a finer mesh, with the empty bands raised by HSE06's shift. Tauc's line is fitted where α is 30,000 to 200,000 per cm, and no gap is given where it ends well below the cells' lowest transitions. The index is at 633 nm, from ε∞ in a finite field, with that spectrum's dispersion.", "check_against_measurements": {"summary": "Against measurements on dense films and bulk glasses of oxides and oxynitrides, this method's mean error, and its root-mean-square error in a change, were: density 1% low and 5% (45 cases); Young's modulus 18% low and 21% (29 cases); index 1% high and 3% (34 cases); dielectric constant κ 3% low and 37% (76 cases); Tauc gap 13% low and 23% (31 cases, and 1 with no value). Over amorphous materials of all sorts, they were 1% high and 2% for 50 bond lengths, and 1% high and 13% for 53 coordination numbers. No formation energy or thermal conductivity was compared.", "properties": {"density": {"bar": "met", "least_change_taken_as_resolved": "12%"}, "Young's modulus": {"bar": "missed, with an error in a change of 21% (23% among films), against a bar of 11% and 64% for predicting no change", "least_change_taken_as_resolved": "26%"}, "refractive index": {"bar": "missed, with an error in a change of 4.1% among films, against a bar of 3.5% and 19% for predicting no change", "least_change_taken_as_resolved": "7%"}, "dielectric constant κ": {"bar": "missed, with an error in a change of 37% (45% among films), against a bar of 15% and 90% for predicting no change", "least_change_taken_as_resolved": "57%"}, "Tauc gap": {"bar": "missed, with an error in a change of 23%, against a bar of 9% and 39% for predicting no change", "least_change_taken_as_resolved": "26%"}, "mean bond length": {"bar": "missed, with an error in a change of 2.7% among films, against a bar of 2% and 22% for predicting no change", "least_change_taken_as_resolved": "4%"}, "mean coordination number": {"bar": "missed, with an error in a change of 13% (15% among films), against a bar of 10% and 69% for predicting no change", "least_change_taken_as_resolved": "17%"}}}, "atoms_in_the_cell": {"Bi": 2, "O": 65, "Si": 2, "Ti": 29}, "density_g_per_cm3": 4.2, "youngs_modulus_gpa": 118.745, "mean_coordination": 5.697, "mean_bond_length_angstrom": 1.965, "formation_energy_ev_per_atom": -3.174, "bulk_modulus_gpa": 98.611, "shear_modulus_gpa": 45.696, "failures": [], "structure_from_the_learned_potential": {"cubic_cell_side_angstrom": 10.444, "positions_angstrom": {"Bi": [[9.488, 3.902, 4.348], [2.855, 2.79, 2.78]], "O": [[0.7, 6.34, 4.449], [9.016, 10.251, 1.698], [8.967, 8.022, 5.799], [3.934, 8.592, 6.746], [4.81, 8.168, 9.609], [7.511, 0.591, 10.086], [5.541, 5.533, 9.474], [2.55, 6.318, 9.117], [7.334, 1.987, 7.776], [3.717, 0.569, 2.686], [3.223, 1.831, 4.845], [7.622, 7.651, 3.035], [4.77, 2.585, 7.429], [7.263, 3.321, 5.327], [3.56, 5.046, 1.259], [0.594, 8.864, 3.025], [2.63, 7.264, 2.466], [5.399, 9.815, 1.193], [7.51, 8.538, 0.122], [5.962, 5.966, 4.751], [6.745, 3.432, 10.032], [8.654, 4.267, 8.183], [8.011, 5.828, 0.275], [10.235, 6.952, 8.156], [1.323, 2.495, 7.009], [4.809, 0.518, 9.438], [4.591, 2.368, 1.06], [0.76, 5.053, 6.637], [0.54, 0.057, 6.686], [0.781, 6.051, 0.338], [3.338, 6.611, 4.692], [8.238, 0.302, 5.895], [6.94, 10.287, 3.423], [0.641, 1.209, 2.158], [4.172, 4.44, 3.717], [1.329, 7.917, 6.095], [6.48, 4.5, 7.399], [0.989, 3.763, 9.312], [8.815, 5.6, 5.654], [7.886, 5.169, 3.323], [9.31, 2.798, 6.39], [9.777, 2.005, 8.77], [2.421, 1.588, 10.371], [9.184, 2.388, 0.878], [1.331, 3.576, 1.255], [3.719, 3.909, 9.413], [6.359, 9.721, 7.932], [5.919, 2.349, 3.564], [10.392, 8.438, 0.251], [1.55, 3.848, 4.278], [2.496, 9.608, 4.811], [5.482, 7.092, 1.898], [8.977, 9.719, 8.287], [6.576, 8.082, 5.763], [7.524, 7.152, 8.136], [0.186, 0.325, 10.278], [8.756, 1.855, 3.493], [2.07, 8.71, 8.522], [2.543, 9.643, 0.878], [4.583, 6.34, 7.219], [4.837, 8.733, 3.951], [5.537, 0.59, 5.612], [6.023, 4.63, 1.921], [3.294, 4.302, 6.521], [3.352, 0.562, 7.161]], "Si": [[9.425, 1.32, 2.12], [7.705, 3.408, 6.967]], "Ti": [[7.306, 5.533, 9.009], [8.035, 2.23, 9.682], [9.412, 0.794, 7.165], [6.084, 8.872, 2.64], [0.905, 7.354, 9.481], [0.708, 2.138, 0.01], [0.872, 9.77, 1.4], [0.112, 3.647, 7.734], [3.681, 7.593, 8.399], [2.04, 4.838, 0.069], [7.088, 1.165, 4.561], [5.07, 3.923, 0.345], [6.038, 4.092, 3.8], [5.223, 0.791, 7.525], [4.009, 6.203, 2.673], [3.986, 0.118, 4.36], [4.66, 4.53, 7.921], [2.125, 5.164, 5.269], [6.053, 9.469, 9.897], [7.675, 6.807, 4.749], [2.051, 9.526, 6.788], [4.841, 7.371, 5.663], [8.956, 9.651, 10.318], [7.756, 8.664, 7.195], [3.027, 2.373, 6.548], [3.818, 0.606, 0.611], [7.194, 6.132, 1.823], [1.692, 7.913, 4.007], [10.283, 6.801, 6.3]]}}, "structure_relaxed_by_dft": {"cubic_cell_side_angstrom": 10.469, "positions_angstrom": {"Bi": [[9.502, 3.9, 4.367], [2.863, 2.806, 2.818]], "O": [[0.701, 6.372, 4.484], [9.003, 10.274, 1.683], [8.983, 8.039, 5.834], [3.945, 8.601, 6.769], [4.852, 8.181, 9.61], [7.532, 0.582, 10.077], [5.539, 5.527, 9.478], [2.567, 6.311, 9.102], [7.334, 1.99, 7.784], [3.707, 0.56, 2.695], [3.243, 1.83, 4.881], [7.628, 7.659, 3.056], [4.779, 2.611, 7.458], [7.298, 3.328, 5.336], [3.579, 5.087, 1.239], [0.629, 8.917, 3.03], [2.644, 7.305, 2.499], [5.402, 9.839, 1.189], [7.523, 8.567, 0.137], [5.964, 5.984, 4.762], [6.726, 3.404, 10.054], [8.665, 4.272, 8.2], [8.002, 5.829, 0.272], [10.293, 6.973, 8.191], [1.344, 2.514, 7.066], [4.832, 0.533, 9.465], [4.544, 2.385, 1.059], [0.762, 5.076, 6.659], [0.573, 0.074, 6.726], [0.866, 6.103, 0.376], [3.331, 6.634, 4.727], [8.263, 0.315, 5.913], [6.924, 10.318, 3.444], [0.624, 1.201, 2.151], [4.176, 4.474, 3.71], [1.328, 7.96, 6.122], [6.491, 4.512, 7.409], [0.926, 3.808, 9.353], [8.833, 5.617, 5.674], [7.881, 5.167, 3.348], [9.343, 2.811, 6.403], [9.794, 2.006, 8.773], [2.411, 1.549, 10.317], [9.196, 2.385, 0.862], [1.377, 3.55, 1.224], [3.708, 3.912, 9.43], [6.369, 9.747, 7.947], [5.908, 2.36, 3.593], [10.439, 8.467, 0.247], [1.524, 3.869, 4.3], [2.521, 9.632, 4.843], [5.505, 7.099, 1.914], [8.998, 9.733, 8.3], [6.59, 8.093, 5.79], [7.539, 7.166, 8.171], [0.168, 0.33, 10.313], [8.754, 1.85, 3.486], [2.1, 8.726, 8.55], [2.566, 9.656, 0.856], [4.601, 6.352, 7.221], [4.857, 8.762, 3.959], [5.556, 0.604, 5.635], [6.038, 4.62, 1.916], [3.296, 4.308, 6.531], [3.392, 0.56, 7.195]], "Si": [[9.43, 1.315, 2.111], [7.722, 3.419, 6.979]], "Ti": [[7.317, 5.547, 9.022], [8.048, 2.224, 9.7], [9.453, 0.776, 7.194], [6.104, 8.898, 2.64], [0.947, 7.381, 9.505], [0.718, 2.145, 10.456], [0.9, 9.8, 1.396], [0.111, 3.665, 7.748], [3.711, 7.601, 8.415], [2.07, 4.847, 0.04], [7.109, 1.169, 4.585], [5.072, 3.937, 0.332], [6.044, 4.107, 3.803], [5.282, 0.815, 7.56], [4.013, 6.225, 2.667], [4.006, 0.113, 4.372], [4.661, 4.534, 7.925], [2.126, 5.182, 5.288], [6.078, 9.496, 9.929], [7.681, 6.822, 4.77], [2.092, 9.56, 6.825], [4.844, 7.387, 5.67], [8.998, 9.655, 10.344], [7.765, 8.68, 7.215], [3.043, 2.368, 6.584], [3.823, 0.62, 0.598], [7.201, 6.126, 1.836], [1.699, 7.955, 4.043], [10.317, 6.829, 6.324]]}}, "run_times": ["melt and quench on the learned potential PET-MAD-S 1.6 (with VASP's single points, to correct its pressure), 6 runs (98 to 103 atoms): 4,069 to 7,857 s each on 4 vCPUs (AMD EPYC, Intel Xeon).", "r²SCAN+rVV10 relaxation in VASP, 6 runs (98 to 103 atoms): 692 to 10,672 s each on 16 vCPUs (AMD EPYC, Intel Xeon).", "r²SCAN response to a field in VASP, 4 runs (98 to 103 atoms): 979 to 1,977 s each on 16 vCPUs (AMD EPYC, Intel Xeon).", "r²SCAN+rVV10 force constants in VASP, 4 runs (98 to 103 atoms): 722 to 2,069 s each on 16 vCPUs (AMD EPYC, Intel Xeon).", "r²SCAN+rVV10 elastic constants in VASP, with no result, 2 runs: 2,511 to 2,855 s each on 16 vCPUs (AMD EPYC, Intel Xeon).", "HSE06 levels in VASP, 4 runs (98 to 103 atoms): 300 to 386 s each on 16 vCPUs (AMD EPYC, Intel Xeon).", "r²SCAN optical spectrum in VASP, 4 runs (98 to 103 atoms): 682 to 1,045 s each on 16 vCPUs (AMD EPYC, Intel Xeon).", "r²SCAN response to a field in VASP (again, by damped steps, as the Born charges had missed their sum rule) (103 atoms): 4,077 s on 16 vCPUs (AMD EPYC).", "r²SCAN+rVV10 elastic constants in VASP, 4 runs (98 to 103 atoms): 2,301 to 5,326 s each on 16 vCPUs (AMD EPYC)."]}